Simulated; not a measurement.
{"formula": "RbNaPtP2", "space_group": "Cmcm", "property": "effective masses", "method": {"name": "r²SCAN without spin–orbit coupling or phonons, as the bare bands' conductivity masses, averaged over each edge's carriers at 300 K", "program": "The DFT code and BoltzTraP2 26.3.1", "known_error": "In our tests against HSE06 with spin–orbit coupling, r²SCAN's mean masses were 8% off for the electrons of 12 semiconductors and 13% off for the holes of nine, which were mostly too light."}, "notes": ["A carrier's mass is the harmonic mean over directions.", "The distance to the next band is the least at one k-point, among the states within 0.1 eV of the edge.", "Spin–orbit coupling on its heavy atoms can change the masses markedly.", "Coordinates of k are in the reciprocal axes of the conventional cell."], "structure": {"cell": {"a": 6.456, "b": 12.278, "c": 6.067}, "sites": [["Rb", "4c", 0, 0.402, 0.25], ["Na", "4c", 0, 0.7908, 0.25], ["Pt", "4a", 0, 0, 0], ["P", "8g", 0.1689, 0.123, 0.25]], "relaxed_in": "r²SCAN", "starting_structure": "a calculated one, made by putting other elements into a structure from the Materials Project or the Crystallography Open Database and relaxing it with the learned potential PET-OMat"}, "values": {"electron_mass_mₑ": 0.21, "electron_masses_by_direction_mₑ": {"along c": 0.087, "along b": 0.67, "along a": 0.69}, "electron_density_of_states_mass_mₑ": 0.34, "effective_density_of_conduction_states_at_300_K_per_cm3": 4.9e+18, "conduction_bottom_at": "Γ", "distance_to_the_next_conduction_band_eV": 0.81, "hole_mass_mₑ": 0.46, "hole_masses_by_direction_mₑ": {"along c": 0.16, "along b": 3.2, "along a": 11}, "hole_density_of_states_mass_mₑ": 1.7, "effective_density_of_valence_states_at_300_K_per_cm3": 5.4e+19, "valence_top_at": "zone-boundary point k = (0, 1, 0)", "distance_to_the_next_valence_band_eV": 0.92}, "ground_state": {"method": "r²SCAN", "program": "dft", "energy_above_hull_meV_per_atom": 33, "magnetic_order": "none"}, "notes_on_the_results": {"notes": ["The remaining notes are on the crystal's structure and ground state.", "At its size, the gap in r²SCAN is typically 20 to 40% too narrow, by our tests, and can be under half the real one."]}, "run_times": {"this_property": ["r²SCAN single point with band energies (10 atoms, 96 k-points, bands at 51 k-points): 31 s on 4 vCPUs (Intel Xeon).", "r²SCAN single point with band energies, 5 runs (10 atoms, 96 k-points): from 5 s (bands at 222 k-points) to 14 s (bands at 251 k-points) on 16 vCPUs, summing to 42 s.", "BoltzTraP2, band interpolation and Boltzmann transport (10 atoms, 3 bands, 741 irreducible k-points): 33 s on 4 vCPUs (AMD EPYC).", "Together these used 15 vCPU-minutes."]}}